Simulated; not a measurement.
{"formula": "Na2MgGaF7", "space_group": "Imma", "property": "band gap", "method": {"name": "HSE06, without phonons or spin–orbit coupling, but for the values that name the coupling", "program": "dft"}, "notes": ["HSE06's band edges were sought on its k-mesh, at points where the ground state's bands lie at or near their edges, and where its own levels pointed to a narrower gap. So a place that symmetry doesn't fix is usually taken from those bands, and is only rough.", "Coordinates of k are in the reciprocal axes of the conventional cell."], "values": {"band_gap_eV": 8.33, "gap_type": "indirect", "valence_top_at": "near k = (0.53, 0, 0)", "conduction_bottom_at": "Γ", "least_direct_gap_eV": 8.49, "least_direct_gap_at": "Γ", "band_gap_with_spin_orbit_eV": 8.33}, "structure": {"cell": {"a": 7.115, "b": 10.151, "c": 7.388}, "sites": [["Na", "4a", 0, 0, 0], ["Na", "4c", 0.25, 0.25, 0.25], ["Mg", "4d", 0.25, 0.25, 0.75], ["Ga", "4b", 0, 0, 0.5], ["F", "4e", 0, 0.25, 0.8503], ["F", "8h", 0, 0.0899, 0.272], ["F", "16j", 0.1952, 0.1153, 0.5663]], "relaxed_in": "r²SCAN", "starting_structure": "a calculated one from the Materials Project"}, "ground_state": {"method": "r²SCAN", "program": "dft", "energy_above_hull_meV_per_atom": 0, "band_gap_eV": 6.94, "magnetic_order": "none"}, "notes_on_the_results": {"notes": ["Spin–orbit coupling doesn't change the gap in r²SCAN on this structure, and so is taken not to change HSE06's."], "on_the_method": {"known_error": "In our tests on 19 halides to which it gave over 6 eV, HSE06 was 2 eV narrower than the measured gap on average."}}, "run_times": {"this_property": ["HSE06 single point with band energies (22 atoms, 3×3×3 k-mesh, bands at 6 k-points): 39 s on 16 vCPUs (Intel Xeon).", "r²SCAN+SOC single point with band energies (22 atoms, 45 k-points, with a search for the band edges over many further k-points): 10 s on 16 vCPUs (AMD EPYC).", "Together these used 13 vCPU-minutes.", "Of these, the runs added for a study of the band edges with spin–orbit coupling (methods run: r²SCAN+SOC) used 2.7 vCPU-minutes.", "A calculation may also rest on runs that weren't added for it."]}}